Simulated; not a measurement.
{"formula": "KNF5", "space_group": "C2/m", "property": "orbital make-up of the electronic states", "method": {"name": "r²SCAN+rVV10, with Löwdin's projections of the states", "program": "our DFT code", "known_error": "In our tests on 61 crystals, our DFT code and VASP agreed within 0.05 eV on a centre and 1 point on a share nine times in ten, but another choice of orbitals often changes a share by 10 to 60% of itself, and typically moves a centre by 0.1 eV, or by 0.3 for an early metal's d and 0.7 for a metal's p."}, "notes": ["Our DFT code projects the states on free atoms' orbitals, made orthogonal by Löwdin's method, and our own script averages over energy, so counts and shares are approximate.", "A shell's centre is the mean energy of the middle 80% of its filled states, over all its element's atoms, and its marks are the means around their 10% and 90% points. Its count includes its share of the bonds, so a formally empty shell has one too.", "What a shell has below the lowest energy that is counted, as in the 2s bands of N, O and F, is left out, so its count can be short.", "Energies are from the valence-band top, and states are counted down to −12 eV, or −17 for K 3p. A shell may have gaps between its marks, so its centre is a mean and needn't be a level. Weight in a distant band can pull a mark far out, and the centre too.", "The shares of the highest filled and the lowest empty state are means over any states that are degenerate with them. Those within 0.3 eV can differ, since a flatter band nearby can outweigh that state.", "The rest of the states lies in shells that aren't named, such as most elements' outer s, or in no orbital, as between the atoms. Most metals' empty p shells aren't projected on, so their neighbours' counts and shares take in part of that weight.", "The remaining notes are on the crystal's structure and ground state.", "Where the moments lie on non-metals, the gap in r²SCAN+rVV10 can be far narrower than a hybrid functional's.", "r²SCAN+rVV10 can choose the wrong magnetic order, or give one to a crystal that really has none."], "caution": "The crystal's structure or ground state is in some doubt; see the notes after the results.", "structure": {"cell": {"a": 7.045, "b": 7.272, "c": 8.402, "beta": 97.17}, "sites": [["K", "4e", 0.25, 0.25, 0], ["N", "4i", 0.2145, 0, 0.4193], ["F", "4i", 0.0135, 0, 0.1171], ["F", "4i", 0.2982, 0, 0.5761], ["F", "4i", 0.4802, 0, 0.8833], ["F", "8j", 0.1942, 0.3523, 0.6428]], "relaxed_in": "r²SCAN+rVV10", "starting_structure": "a calculated one from the Alexandria database"}, "values": {"filled_shells": {"K 3p": {"electrons_per_atom": 6.0, "centre_eV": -9.3, "lower_mark_eV": -9.5, "upper_mark_eV": -9.1}, "N 2p": {"electrons_per_atom": 2.2, "centre_eV": -5.83, "lower_mark_eV": -7.9, "upper_mark_eV": -0.4}, "F 2p": {"electrons_per_atom": 5.1, "centre_eV": -2.51, "lower_mark_eV": -6.8, "upper_mark_eV": -0.4}}, "shares_within_0.3_eV_of_the_valence_band_top_percent": {"F 2p": 87, "N 2p": 7, "the rest": 5}, "shares_within_0.3_eV_of_the_conduction_band_bottom_percent": {"F 2p": 98, "N 2p": 1, "the rest": 2}, "shares_of_the_highest_filled_state_percent": {"F 2p": 96, "N 2p": 3, "the rest": 2}, "shares_of_the_lowest_empty_state_percent": {"F 2p": 97, "N 2p": 1, "the rest": 2}, "other_spins_edge_below_the_valence_band_top_eV": 0.13, "other_spins_edge_above_the_conduction_band_bottom_eV": 4.53, "top_and_bottom_have_opposite_spins": false}, "ground_state": {"method": "r²SCAN+rVV10", "program": "our DFT code", "energy_above_hull_meV_per_atom": 28, "magnetic_order": "ferromagnetic", "kind_of_order_is_decided_in_this_method": false}, "notes_on_the_results": {"notes": ["The highest energy at which K 3p holds most of the states is −9.01 eV, and the next band begins 1.05 eV above that.", "The remaining notes are on the crystal's structure and ground state.", "The crystal's relaxation began in space group P-1 with 14 atoms in the primitive cell, and ended within 0.03 Å of the higher symmetry of space group C2/m.", "The magnetic order is undecided, since the lowest states are too close to rank with confidence."]}, "run_times": {"this_property": ["Our DFT code, r²SCAN+rVV10 single point with density of states (14 atoms, 75 k-points, 847-point k-mesh for the density of states, spin-polarised): 58 s on 16 vCPUs (AMD EPYC)."]}}